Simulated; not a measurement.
{"formula": "Ce2CoRu3", "space_group": "R-3m", "property": "plasma frequency and Fermi velocity", "method": {"name": "r²SCAN", "program": "The DFT code and BoltzTraP2 26.3.1", "known_error": "In our tests on 28 metals, its plasma frequencies missed the measured ones by 13% in the median and were mostly too high, most of all in the magnets Fe and FeSn, at 1.7 and 2.6 times the measured."}, "notes": ["BoltzTraP2 interpolated the bands from 1652 irreducible k-points. The sums over the Fermi surface are at 300 K, without spin–orbit coupling. The plasma frequency is Drude's, unscreened. All electrons are taken to have one mean free path λ, which isn't calculated. Correlations that make electrons heavier are left out.", "These are the figures of the magnetic order that is given, and can change much with that order.", "Where Ce's 4f states lie at the Fermi level, their correlation can make the real velocity and plasma frequency far lower.", "The remaining notes are on the crystal's structure and ground state.", "r²SCAN leaves the 4f electron of trivalent Ce at the Fermi level, which can make an insulator a metal. A partly filled 4f shell has several states in r²SCAN, and a calculation can end in one that is up to 0.1 eV per atom above the lowest. r²SCAN puts the magnetic metals Cr, Fe and Co too low in energy beside many of their compounds, so one that has been made can seem unstable, most of all where that element is among its competing phases.", "r²SCAN can give a metal moments that are too large, or that the real one lacks, and can choose the wrong order."], "caution": "The crystal's structure or ground state is in some doubt; see the notes after the results.", "values": {"plasma_frequency_eV": 3.11, "rms_fermi_velocity_1e5_m_per_s": 2.42, "resistivity_times_mean_free_path_1e-16_ohm_m2": 14.4, "lowest_plasma_frequency_eV": 3.06, "highest_plasma_frequency_eV": 3.2, "resistivity_times_mean_free_path_along_best_axis_1e-16_ohm_m2": 12.6, "resistivity_times_mean_free_path_along_worst_axis_1e-16_ohm_m2": 15.5, "spin_polarisation_of_current_percent": 15}, "structure": {"cell": {"a": 5.552, "c": 11.602}, "sites": [["Ce", "6c", 0, 0, 0.3681], ["Co", "3a", 0, 0, 0], ["Ru", "9d", 0.5, 0, 0.5]], "relaxed_in": "r²SCAN", "starting_structure": "a calculated one, made by putting other elements into a structure from the Materials Project or the Crystallography Open Database and relaxing it with the learned potential PET-OMat"}, "ground_state": {"method": "r²SCAN", "program": "dft", "energy_above_hull_meV_per_atom": 78, "magnetic_order": "ferromagnetic", "kind_of_order_is_decided_in_this_method": false}, "notes_on_the_results": {"notes": ["The plasma frequency is 3.06 eV in the ab plane and 3.20 along c, with a root mean square of 3.11.", "The resistivity times λ is 15.5 × 10⁻¹⁶ Ω m² in the ab plane and 12.6 along c, with a harmonic mean of 14.4.", "The mean plasma frequency is 2.36 eV for the majority spin and 2.02 eV for the minority spin, which add in squares. In these sums the two spins have 0.26 and 0.82 states per eV and atom, with root-mean-square velocities of 3.72 and 1.81 × 10⁵ m/s. With one relaxation time, the current's spin polarisation is 15%, in favour of the majority spin.", "The remaining notes are on the crystal's structure and ground state.", "The magnetic order is undecided, since the lowest states are too close to rank with confidence."]}, "run_times": {"this_property": ["r²SCAN single point with band energies, 9 runs (6 atoms, 10×10×10 k-mesh, spin-polarised): from 8 s (bands at 85 k-points) to 38 s (bands at 550 k-points) on 16 vCPUs, summing to 3.2 min.", "BoltzTraP2, band interpolation and Boltzmann transport, 4 runs (6 atoms): from 5 s (15 bands, 85 irreducible k-points) to 19 s (16 bands, 1,652 irreducible k-points) on 4 vCPUs (AMD EPYC), summing to 37 s.", "Together these used 53 vCPU-minutes."]}}